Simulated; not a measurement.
{"formula": "ScTi3Sb2", "space_group": "I4mm", "property": "a calculation that gave no result", "of": {"calculation": "magnetocrystalline anisotropy", "settings": {"functional": "r2SCAN", "self-consistent": false}}, "method": {"name": "magnetocrystalline anisotropy, for the crystal as relaxed in r²SCAN", "program": "dft"}, "notes": ["The remaining notes are on the crystal's structure and ground state.", "r²SCAN can give a metal moments that are too large, or that the real one lacks, and can choose the wrong order."], "caution": "The crystal's structure or ground state is in some doubt; see the notes after the results.", "structure": {"cell": {"a": 4.008, "c": 14.993}, "sites": [["Sc", "2a", 0, 0, 0], ["Ti", "2a", 0, 0, 0.3398], ["Ti", "4b", 0, 0.5, 0.1758], ["Sb", "2a", 0, 0, 0.5351], ["Sb", "2a", 0, 0, 0.8108]], "relaxed_in": "r²SCAN", "starting_structure": "a calculated one from the Open Quantum Materials Database"}, "ground_state": {"method": "r²SCAN", "program": "dft", "energy_above_hull_meV_per_atom": 16, "magnetic_order": "ferrimagnetic", "kind_of_order_is_decided_in_this_method": false}, "notes_on_the_results": {"notes": ["The anisotropy is not settled, since the spins' response to spin–orbit coupling could not be solved.", "The remaining notes are on the crystal's structure and ground state.", "The magnetic order is undecided, since the lowest states are too close to rank with confidence."]}, "run_times": {"this_calculation": ["r²SCAN single point with force-theorem magnetic anisotropy, stopped by an error (6 atoms, 486 k-points, spin-polarised): 56 s on 16 vCPUs (AMD EPYC)."]}}